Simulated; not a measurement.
{"series": "Al0.75Sc0.25N with 8 X on cation sites, in a cell of 48 formula units, as a film at +1% strain", "what_changes": "the element X", "about": "These values are gathered from the members' own records, and the series may have further members that aren't given here. A pair of members is compared in the methods that have both. The methods disagree on it if two put it in opposite orders, each by more than any stated margin, and it's otherwise too close to tell if one is within that margin. Signs are counted likewise. A percentage is null where the mean size is within the margin. Agreement between methods doesn't show that they're right.", "quantities": [{"quantity": "the wurtzite phase's gap, in eV", "methods_and_checks": ["DFT, from structures that the learned potential PET-MAD proposed. Each semilocal functional has its own relaxations, and any other method is a single point on those of r²SCAN+rVV10. A film is a bulk cell, strained from its own composition's stress-free wurtzite phase. The gap counts a defect's level. The nearest checks against measurements follow. The HSE06 gap, against AlScN, AlBN, AlYN and ZnMgO films: 12% off on 13 values (mark 10%); the changes are 39% off; 7 of 8 go the right way. This missed our marks."], "members": [{"member": "Y", "r²SCAN+rVV10": 3.25, "r²SCAN": 3.29, "PBEsol": 2.77, "LDA": 2.71, "HSE06": 4.09}, {"member": "La", "r²SCAN+rVV10": 2.51, "r²SCAN": 2.54, "PBEsol": 2.08, "LDA": 2.12, "HSE06": 3.28}, {"member": "Ga", "r²SCAN+rVV10": 3.73, "r²SCAN": 3.76, "PBEsol": 3.25, "LDA": 3.22, "HSE06": 4.6}], "agreement": {"margin": 0.03, "all methods": {"on_each_member's_sign": {"agree": 3, "disagree": 0}, "on_each_pair's_order": {"agree": 3, "disagree": 0}}, "r²SCAN against r²SCAN+rVV10": {"on_each_member's_sign": {"agree": 3, "disagree": 0}, "on_each_pair's_order": {"agree": 3, "disagree": 0}, "mean_difference": 0.0333, "mean_absolute_difference_as_percent_of_the_mean_size": 1.1, "mean_absolute_difference_in_changes_between_members_as_percent_of_their_mean_size": 0.8}, "PBEsol against r²SCAN+rVV10": {"on_each_member's_sign": {"agree": 3, "disagree": 0}, "on_each_pair's_order": {"agree": 3, "disagree": 0}, "mean_difference": -0.463, "mean_absolute_difference_as_percent_of_the_mean_size": 14.6, "mean_absolute_difference_in_changes_between_members_as_percent_of_their_mean_size": 4.1}, "LDA against r²SCAN+rVV10": {"on_each_member's_sign": {"agree": 3, "disagree": 0}, "on_each_pair's_order": {"agree": 3, "disagree": 0}, "mean_difference": -0.48, "mean_absolute_difference_as_percent_of_the_mean_size": 15.2, "mean_absolute_difference_in_changes_between_members_as_percent_of_their_mean_size": 12.3}, "HSE06 against r²SCAN+rVV10": {"on_each_member's_sign": {"agree": 3, "disagree": 0}, "on_each_pair's_order": {"agree": 3, "disagree": 0}, "mean_difference": 0.827, "mean_absolute_difference_as_percent_of_the_mean_size": 26.1, "mean_absolute_difference_in_changes_between_members_as_percent_of_their_mean_size": 8.2}}}, {"quantity": "the barrier to uniform reversal by the layered hexagonal structure, in meV per formula unit", "methods_and_checks": ["DFT, from structures that the learned potential PET-MAD proposed. Each semilocal functional has its own relaxations, and any other method is a single point on those of r²SCAN+rVV10. A film is a bulk cell, strained from its own composition's stress-free wurtzite phase. A barrier is its top over the starting state, so it leaves out the larger climb from any lower structure on the way. Barriers have no measured values. The nearest checks against measurements follow, for r²SCAN+rVV10. The steepest slope of a uniform reversal's energy against its polarisation, in stress-free cells, against alloy films' coercive fields: 4.0 times as large on 9 values (mark 50%). This missed our marks. In clamped AlScN it's 6 times. Films switch by nuclei and moving walls. That slope's relative changes, against those of coercive fields: the changes are 39% off; 12 of 14 go the right way. This met our marks."], "members": [{"member": "Y", "r²SCAN+rVV10": 184.8, "r²SCAN": 194.6, "PBEsol": 142.3, "LDA": 137.7, "HSE06": 181.1}, {"member": "La", "r²SCAN+rVV10": 263.5, "r²SCAN": 265.5, "PBEsol": 225.7, "LDA": 227.5, "HSE06": 262.8}, {"member": "Ga", "r²SCAN+rVV10": 265.8, "r²SCAN": 274.5, "PBEsol": 229.4, "LDA": 228.9, "HSE06": 267.1}], "agreement": {"margin": 2.0, "all methods": {"on_each_member's_sign": {"agree": 3, "disagree": 0}, "on_each_pair's_order": {"agree": 2, "disagree": 0, "too_close_to_tell": 1}}, "r²SCAN against r²SCAN+rVV10": {"on_each_member's_sign": {"agree": 3, "disagree": 0}, "on_each_pair's_order": {"agree": 3, "disagree": 0}, "mean_difference": 6.83, "mean_absolute_difference_as_percent_of_the_mean_size": 2.9, "mean_absolute_difference_in_changes_between_members_as_percent_of_their_mean_size": 9.6}, "PBEsol against r²SCAN+rVV10": {"on_each_member's_sign": {"agree": 3, "disagree": 0}, "on_each_pair's_order": {"agree": 3, "disagree": 0}, "mean_difference": -38.9, "mean_absolute_difference_as_percent_of_the_mean_size": 16.3, "mean_absolute_difference_in_changes_between_members_as_percent_of_their_mean_size": 7.5}, "LDA against r²SCAN+rVV10": {"on_each_member's_sign": {"agree": 3, "disagree": 0}, "on_each_pair's_order": {"agree": 2, "disagree": 0, "too_close_to_tell": 1}, "mean_difference": -40.0, "mean_absolute_difference_as_percent_of_the_mean_size": 16.8, "mean_absolute_difference_in_changes_between_members_as_percent_of_their_mean_size": 13.7}, "HSE06 against r²SCAN+rVV10": {"on_each_member's_sign": {"agree": 3, "disagree": 0}, "on_each_pair's_order": {"agree": 3, "disagree": 0}, "mean_difference": -1.03, "mean_absolute_difference_as_percent_of_the_mean_size": 0.8, "mean_absolute_difference_in_changes_between_members_as_percent_of_their_mean_size": 6.2}}}, {"quantity": "the barrier on the lowest free path found, in meV per formula unit", "methods_and_checks": ["DFT, from structures that the learned potential PET-MAD proposed. Each semilocal functional has its own relaxations, and any other method is a single point on those of r²SCAN+rVV10. A film is a bulk cell, strained from its own composition's stress-free wurtzite phase. A barrier is its top over the starting state, so it leaves out the larger climb from any lower structure on the way. On a free path the rows of atoms needn't reverse in step, so its barrier depends on the cell's size. The main method is r²SCAN+rVV10. The other methods have only the saddle that is highest in the main one. Barriers have no measured values. The nearest checks against measurements follow, for r²SCAN+rVV10. The steepest slope of a uniform reversal's energy against its polarisation, in stress-free cells, against alloy films' coercive fields: 4.0 times as large on 9 values (mark 50%). This missed our marks. In clamped AlScN it's 6 times. Films switch by nuclei and moving walls. That slope's relative changes, against those of coercive fields: the changes are 39% off; 12 of 14 go the right way. This met our marks."], "members": [{"member": "Y", "r²SCAN+rVV10": 43.0, "r²SCAN": 41.8, "PBEsol": 38.9, "LDA": 39.6, "HSE06": 40.3}, {"member": "La", "r²SCAN+rVV10": 26.9, "r²SCAN": 23.0, "PBEsol": 29.6, "LDA": 31.0, "HSE06": 22.5}, {"member": "Ga", "r²SCAN+rVV10": 77.5, "r²SCAN": 74.9, "PBEsol": 73.9, "LDA": 76.5, "HSE06": 74.0}], "agreement": {"margin": 2.0, "all methods": {"on_each_member's_sign": {"agree": 3, "disagree": 0}, "on_each_pair's_order": {"agree": 3, "disagree": 0}}, "r²SCAN against r²SCAN+rVV10": {"on_each_member's_sign": {"agree": 3, "disagree": 0}, "on_each_pair's_order": {"agree": 3, "disagree": 0}, "mean_difference": -2.57, "mean_absolute_difference_as_percent_of_the_mean_size": 5.2, "mean_absolute_difference_in_changes_between_members_as_percent_of_their_mean_size": 5.3}, "PBEsol against r²SCAN+rVV10": {"on_each_member's_sign": {"agree": 3, "disagree": 0}, "on_each_pair's_order": {"agree": 3, "disagree": 0}, "mean_difference": -1.67, "mean_absolute_difference_as_percent_of_the_mean_size": 7.1, "mean_absolute_difference_in_changes_between_members_as_percent_of_their_mean_size": 13.4}, "LDA against r²SCAN+rVV10": {"on_each_member's_sign": {"agree": 3, "disagree": 0}, "on_each_pair's_order": {"agree": 3, "disagree": 0}, "mean_difference": -0.1, "mean_absolute_difference_as_percent_of_the_mean_size": 5.8, "mean_absolute_difference_in_changes_between_members_as_percent_of_their_mean_size": 14.8}, "HSE06 against r²SCAN+rVV10": {"on_each_member's_sign": {"agree": 3, "disagree": 0}, "on_each_pair's_order": {"agree": 3, "disagree": 0}, "mean_difference": -3.53, "mean_absolute_difference_as_percent_of_the_mean_size": 7.2, "mean_absolute_difference_in_changes_between_members_as_percent_of_their_mean_size": 3.4}}}, {"quantity": "the polarisation that reverses by the layered hexagonal structure, in μC/cm²", "methods_and_checks": ["DFT, from structures that the learned potential PET-MAD proposed. Each semilocal functional has its own relaxations, and any other method is a single point on those of r²SCAN+rVV10. A film is a bulk cell, strained from its own composition's stress-free wurtzite phase. The nearest checks against measurements follow, for r²SCAN+rVV10. The polarisation, against the remanent one of AlScN, AlBN, AlYN, AlGdN, GaScN and ZnMgO films: 7% off on 15 values (mark 10%); the changes are 37% off; 6 of 6 go the right way. This met our marks."], "members": [{"member": "Y", "r²SCAN+rVV10": 93.1, "r²SCAN": 94.2, "PBEsol": 89.9, "LDA": 89.5}, {"member": "La", "r²SCAN+rVV10": 98.7, "r²SCAN": 98.7, "PBEsol": 96.6, "LDA": 97.7}, {"member": "Ga", "r²SCAN+rVV10": 113.3, "r²SCAN": 113.7, "PBEsol": 112.3, "LDA": 113.4}], "agreement": {"margin": 0.3, "all methods": {"on_each_member's_sign": {"agree": 3, "disagree": 0}, "on_each_pair's_order": {"agree": 3, "disagree": 0}}, "r²SCAN against r²SCAN+rVV10": {"on_each_member's_sign": {"agree": 3, "disagree": 0}, "on_each_pair's_order": {"agree": 3, "disagree": 0}, "mean_difference": 0.5, "mean_absolute_difference_as_percent_of_the_mean_size": 0.5, "mean_absolute_difference_in_changes_between_members_as_percent_of_their_mean_size": 5.4}, "PBEsol against r²SCAN+rVV10": {"on_each_member's_sign": {"agree": 3, "disagree": 0}, "on_each_pair's_order": {"agree": 3, "disagree": 0}, "mean_difference": -2.1, "mean_absolute_difference_as_percent_of_the_mean_size": 2.1, "mean_absolute_difference_in_changes_between_members_as_percent_of_their_mean_size": 10.9}, "LDA against r²SCAN+rVV10": {"on_each_member's_sign": {"agree": 3, "disagree": 0}, "on_each_pair's_order": {"agree": 3, "disagree": 0}, "mean_difference": -1.5, "mean_absolute_difference_as_percent_of_the_mean_size": 1.5, "mean_absolute_difference_in_changes_between_members_as_percent_of_their_mean_size": 18.3}}}]}